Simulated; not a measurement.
{"formula": "AmGeO", "space_group": "R-3m", "property": "relaxed structure and formation energy", "method": {"name": "r²SCAN", "program": "dft", "known_error": "On compounds of Pa to Cm in our tests, with or without rVV10, it missed over 50 measured formation enthalpies by 0.07 to 0.08 eV per atom and 147 volumes by 2.2% on average."}, "notes": ["DFT took every step of the relaxation. No distortion of lower symmetry was looked for, except any that an order of spins or orbitals brings, so the crystal may be unstable against one.", "The values with spin–orbit coupling rest on a further run, with no atom moved and the spins started along c. All the others leave it out. With Pa to Cm we haven't tested the coupling's effect on the formation energy against measurement, and it can differ much between functionals and between programs.", "The hull is built from a list of measured and predicted phases of these elements, in the same method. Most of those were relaxed by a learned potential and then loosely by DFT, which in a few left the potential's cell as it was.", "In our tests the cohesive energies of Th to Cm missed by up to 1 eV per atom.", "The density takes Am's mass number as 243.", "Nearly all the compounds of Am from which the hull is built are copies of like elements' compounds, so a missing competing phase is likelier than usual.", "A partly filled 5f shell has several states in r²SCAN, and a calculation can end in one that is up to 0.1 eV per atom above the lowest, with another gap and another ranking of the magnetic orders. In our tests against measurement, r²SCAN bound trivalent americium too weakly, by about 0.8 eV for each Am atom, and tetravalent by 0.4. So it can make americium divalent where it really isn't.", "The moments on americium are the spins alone, without the orbital moment. In trivalent americium, the usual kind, the orbital moment cancels the spin, so americium may really have no moment.", "Americium has no stable isotope, so this crystal is radioactive.", "Its two gaps alone don't show whether spin–orbit coupling has inverted the bands.", "With spin–orbit coupling a gap in r²SCAN is usually too narrow, unless the bands are inverted, so it needn't be nearer the real one than the gap without.", "r²SCAN can choose the wrong magnetic order, or give one to a crystal that really has none."], "structure": {"cell": {"a": 3.932, "c": 25.279}, "sites": [["Am", "6c", 0, 0, 0.1086], ["Ge", "6c", 0, 0, 0.3522], ["O", "6c", 0, 0, 0.2017]], "relaxed_in": "r²SCAN", "before_relaxation": {"source": "a guess, made by putting other elements into another crystal's structure, with its cell estimated from like compounds, by learned potentials and a fit to DFT's volumes", "space_group": "R-3m", "cell": {"a": 3.908, "c": 25.361}, "sites": [["Am", "6c", 0, 0, 0.1093], ["Ge", "6c", 0, 0, 0.3546], ["O", "6c", 0, 0, 0.2008]]}}, "values": {"formation_energy_eV_per_atom": -2.016, "energy_above_hull_meV_per_atom": 0, "cohesive_energy_eV_per_atom": 5.02, "band_gap_eV": 0.24, "gap_is_direct": false, "least_direct_gap_eV": 0.39, "density_g_per_cm3": 9.76, "volume_Å3_per_atom": 18.81, "magnetic_order": "antiferromagnetic", "kind_of_order_is_decided_in_this_method": true, "net_moment_μB_per_formula_unit": 0.0, "formation_energy_with_spin_orbit_eV_per_atom": -2.058, "band_gap_with_spin_orbit_eV": 0.11, "dimensions_of_bonding": 3, "is_polar": false, "nearest_neighbours_Å": {"Am–O": 2.34, "Ge–Ge": 2.46}, "neighbours": {"Am": "4 O (3 at 2.34 and 1 at 2.35 Å) and 3 Ge at 3.21 Å [AmO₄, all to one side, with angles of 76 and 114°]", "Ge": "3 Ge at 2.46 Å and 3 Am at 3.21 Å", "O": "4 Am (3 at 2.34 and 1 at 2.35 Å) [OAm₄ tetrahedron, angles 104 to 114°]"}, "shortest_distances_of_other_pairs_Å": {"Am–Am": 3.71}, "lowest_mixture_of_other_formulas": [{"formula": "Am2O3", "space_group": "Ia-3", "share_of_atoms": 0.556, "formation_energy_eV_per_atom": -3.215}, {"formula": "Am3Ge5", "space_group": "Cmcm", "share_of_atoms": 0.296, "formation_energy_eV_per_atom": -0.607, "structure_is_by_analogy": true}, {"formula": "Ge", "share_of_atoms": 0.148}], "energy_above_that_mixture_meV_per_atom": -50}, "notes_on_the_results": {"notes": ["Through its 4 O, Am shares edges with 3 Am, and corners with 6 Am (Am–O–Am 114°). That count leaves out Ge.", "The formation energy is relative to distorted double hcp Am (antiferromagnetic in r²SCAN, unlike the real metal), diamond Ge and O₂ molecules.", "Another structure of this formula, one built by analogy with a form of CeGeO, in space group I4/mmm, lies 124 meV per atom above the crystal.", "The relaxed crystal is itself among the listed phases, one built by analogy with a form of SmGeO.", "The band gap is indirect, from the zone-boundary point k = (0, 0, 1.5) to the zone-boundary point k = (0.5, 0, 0.5). The least direct gap lies at the zone-boundary point k = (0.5, 0, 0.5). r²SCAN puts the filled 5f levels of americium too high and the empty ones too low, so the real gap may be much wider than r²SCAN's. Here k is in the reciprocal axes of the conventional cell."]}, "run_times": {"relaxation_and_ground_state": ["r²SCAN single point, 7 runs (spin-polarised): from 19 s (6 atoms, 100 k-points) to 82 s (12 atoms, 200 k-points, light settings) on 4 vCPUs (Intel Xeon), summing to 6.3 min.", "r²SCAN single point, 4 runs (12 atoms, 200 k-points, spin-polarised, light settings): 31 to 53 s each on 16 vCPUs (Intel Xeon), summing to 2.6 min.", "r²SCAN relaxation (6 atoms, 432 k-points, spin-polarised, 8 steps): 70 s on 16 vCPUs (Intel Xeon).", "r²SCAN relaxation (6 atoms, 200 k-points, spin-polarised, 7 steps): 2.6 min on 4 vCPUs (Intel Xeon).", "r²SCAN single point with band energies (6 atoms, 432 k-points, bands at 152 k-points, spin-polarised): 19 s on 16 vCPUs (Intel Xeon).", "r²SCAN single point with band energies, 2 runs (6 atoms, spin-polarised): 35 s (100 k-points, bands at 9 k-points) and 72 s (432 k-points, bands at 33 k-points) on 4 vCPUs (Intel Xeon).", "r²SCAN+SOC single point with band energies (6 atoms, 100 k-points, bands at 9 k-points): 2.5 min on 4 vCPUs (Intel Xeon).", "r²SCAN+SOC single point with band energies (6 atoms, 100 k-points, with a search for the band edges over many further k-points): 99 s on 16 vCPUs (Intel Xeon).", "Together these used 2.4 vCPU-hours."]}}